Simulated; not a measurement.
{"formula": "RuSeS", "space_group": "P2_13", "property": "spin–orbit splittings at the band edges", "method": {"name": "r²SCAN with spin–orbit coupling", "program": "dft", "known_error": "In our tests on 11 semiconductors with no atom heavier than tellurium, r²SCAN's split-off energies were typically 5% under the measured ones (in Carrier and Wei, arXiv:cond-mat/0403409), while its gaps are usually too narrow, and its spin splittings have had only one test against measurement (Sakano et al., arXiv:1205.3005)."}, "notes": ["The bands, and so the gap, were made self-consistent with spin–orbit coupling, with no atom moved.", "Coordinates of k are in the reciprocal axes of the conventional cell."], "structure": {"cell": {"a": 5.804}, "sites": [["Ru", "4a", 0.008, 0.008, 0.008], ["Se", "4a", 0.3821, 0.3821, 0.3821], ["S", "4a", 0.6151, 0.6151, 0.6151]], "relaxed_in": "r²SCAN", "starting_structure": "a calculated one from the Materials Project"}, "values": {"r²SCAN_gap_without_the_coupling_eV": 0.65, "r²SCAN_gap_with_the_coupling_eV": 0.62, "valence_top_at": "near k = (0.45, 0, 0)", "conduction_bottom_at": "Γ", "valence_spin_splitting_meV": 31, "conduction_spin_splitting_meV": 0, "conduction_spin_splitting_coefficient_α_eV_Å": "under 0.05"}, "ground_state": {"method": "r²SCAN", "program": "dft", "energy_above_hull_meV_per_atom": 18, "magnetic_order": "none"}, "notes_on_the_results": {"notes": ["Without the coupling, neither edge is a threefold level that lies clear of the other bands, so no split-off energy is given.", "Spins at the valence edge: the band's two branches lie 31 meV apart. The edge lies 0.056 Å⁻¹ from X, where time reversal makes them meet, and 17 meV higher than the band there. The mean of the two branches is higher at the edge too, and without the coupling the edge already lies 0.06 Å⁻¹ from X. So it has been moved by something besides the splitting, and no linear coefficient describes it. Close to X the band's branches part by 2αk, with α of 0.59 eV Å along [1 0 0] and next to nothing across it, which doesn't count as the edge's.", "Spins at the conduction edge: the band's two branches lie within 1 meV of each other. Near Γ they have no splitting that is linear in k, or one with a coefficient under 0.05 eV Å.", "The remaining notes are on the crystal's structure and ground state.", "At its size, the gap in r²SCAN is typically 20 to 40% too narrow, by our tests, and can be under half the real one."]}, "run_times": {"this_property": ["r²SCAN+SOC single point with band energies (12 atoms, 5×5×5 k-mesh, with a search for the band edges over many further k-points): 31 s on 16 vCPUs (AMD EPYC)."]}}